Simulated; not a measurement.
{"material": "amorphous Hf₀.₈Si₀.₂O₂ on 4H-SiC", "family": "amorphous insulators on GaN and silicon carbide", "design": {"channel": "4H-SiC", "host": "Hf", "guest": "Si", "share": 0.2, "nitrogen": 0}, "what": "one periodic stack of amorphous Hf₀.₈Si₀.₂O₂ and 4H-SiC(0001), with two interfaces", "formula": "Hf24C120H24O72Si126", "method": "Quenched from the melt with the learned potential PET-MAD, and partly relaxed in r²SCAN with the channel's inner planes held. The barriers use this stack's line-up, HSE06 edges for the channel, and dielectric-dependent PBE0 edges for the vibrating glass. The channel is two mirrored halves, whose backs are capped with hydrogen and face each other across a gap.", "check_against_measurements": {"summary": "Barriers for holes were compared with 18 photoemission values from three groups, mostly of simple oxides on GaN. A change of insulator within one group's values was 0.63 eV off, against 1.03 eV for predicting no change, but among the metal oxides alone it was hardly better than predicting no change. Barriers for electrons failed the same check (1.6 eV off, no better than no change), and oxynitrides, the interface's own dipole and the other properties are unchecked.", "properties": {"barrier for holes": {"bar": "missed, with an error in a change of 0.63 eV, where 0.5 was allowed and predicting no change gives 1.03", "least_change_taken_as_resolved": "0.65 eV"}}, "failed": {"barrier for electrons": "an error in a change of 1.63 eV, against a bar of 0.50 and 1.60 for predicting no change"}}, "known_limit": "Against 12 measured cases on GaN and SiC, ten of this method's conduction edges were within about 0.8 eV, as often high as low. MgO's was about 3 eV too low, and that of an oxide of Al and Ti 1.5 eV too high. So a change in the barrier for electrons between insulators was no better than predicting none.", "caveats": ["By our own rule, a cell is partly crystallised if its cations' strongest Bragg peak is over half a perfect crystal's. Glassy ones have 0.15 to 0.4 of it, and some lie between.", "The hybrid's gaps of these glasses can miss those of real films by about 2 eV either way. Silica's is 9.9 eV against a measured 8.9 (Afanas'ev and Stesmans, 2000), and MgO's barriers on GaN are 2.3 eV for holes and 0.1 for electrons, against a measured 1.2 and 2.8 (Supardan and colleagues, 2019)."], "against_photoemission": "This very pair wasn't compared. In the check's HfO₂ on 4H-SiC, the insulator's conduction edge over the channel's valence edge is 0.23 eV above one group's measured value, and the barrier for holes is 0.57 eV above one group's measured value. This design may miss by another amount.", "quench_ps": 13.8, "partly_crystallised": false, "strongest_bragg_peak_of_the_cations": 0.303, "barriers_ev": {"electrons": 1.298, "holes": 2.162}, "r2scan_gap_at_one_k_point_ev": 3.129, "largest_force_left_ev_angstrom": 0.039, "structure_from_learned_potential": {"lattice_angstrom": [[9.228, 5.328, 0.0], [-9.228, 5.328, 0.0], [0.0, 0.0, 42.871]], "sites_fractional": [["Si", 0.9992, 0.5036, 0.6399], ["Si", 0.1646, 0.8339, 0.6376], ["Si", 0.0008, 0.0027, 0.6394], ["Si", 0.1635, 0.3337, 0.6409], ["Si", 0.3341, 0.6699, 0.6389], ["Si", 0.3332, 0.1664, 0.6412], ["Si", 0.497, 0.4972, 0.6392], ["Si", 0.666, 0.8329, 0.6364], ["Si", 0.5017, 0.9972, 0.6413], ["Si", 0.6635, 0.3322, 0.6405], ["Si", 0.8286, 0.668, 0.6381], ["Si", 0.8345, 0.1674, 0.6389], ["C", 0.1664, 0.6679, 0.6244], ["C", 0.3351, 0.0014, 0.6259], ["C", 0.168, 0.1694, 0.6257], ["C", 0.3304, 0.4994, 0.6255], ["C", 0.499, 0.8338, 0.6236], ["C", 0.4975, 0.3314, 0.6251], ["C", 0.6618, 0.6636, 0.6235], ["C", 0.8349, 0.001, 0.624], ["C", 0.6659, 0.1664, 0.6259], ["C", 0.8308, 0.4999, 0.6255], ["C", 0.9979, 0.835, 0.6243], ["C", 0.0005, 0.3366, 0.6252], ["Si", 0.1667, 0.6667, 0.5804], ["Si", 0.3343, 0.0008, 0.5811], ["Si", 0.1673, 0.1676, 0.581], ["Si", 0.3325, 0.4995, 0.5809], ["Si", 0.4994, 0.8336, 0.5802], ["Si", 0.4992, 0.3326, 0.5809], ["Si", 0.6654, 0.6655, 0.58], ["Si", 0.834, 0.0005, 0.5802], ["Si", 0.6661, 0.1664, 0.5812], ["Si", 0.8327, 0.4995, 0.5809], ["Si", 0.9995, 0.8338, 0.5803], ["Si", 0.0005, 0.3342, 0.5809], ["C", 0.1667, 0.5, 0.5659], ["C", 0.3333, 0.8333, 0.5659], ["C", 0.1667, 1.0, 0.5659], ["C", 0.3333, 0.3333, 0.5659], ["C", 0.5, 0.6667, 0.5659], ["C", 0.5, 0.1667, 0.5659], ["C", 0.6667, 0.5, 0.5659], ["C", 0.8333, 0.8333, 0.5659], ["C", 0.6667, 1.0, 0.5659], ["C", 0.8333, 0.3333, 0.5659], ["C", 0.0, 0.6667, 0.5659], ["C", 0.0, 0.1667, 0.5659], ["Si", 0.1667, 0.5, 0.5218], ["Si", 0.3333, 0.8333, 0.5218], ["Si", 0.1667, 1.0, 0.5218], ["Si", 0.3333, 0.3333, 0.5218], ["Si", 0.5, 0.6667, 0.5218], ["Si", 0.5, 0.1667, 0.5218], ["Si", 0.6667, 0.5, 0.5218], ["Si", 0.8333, 0.8333, 0.5218], ["Si", 0.6667, 1.0, 0.5218], ["Si", 0.8333, 0.3333, 0.5218], ["Si", 0.0, 0.6667, 0.5218], ["Si", 0.0, 0.1667, 0.5218], ["C", 0.1667, 0.6667, 0.5071], ["C", 0.3333, 0.0, 0.5071], ["C", 0.1667, 0.1667, 0.5071], ["C", 0.3333, 0.5, 0.5071], ["C", 0.5, 0.8333, 0.5071], ["C", 0.5, 0.3333, 0.5071], ["C", 0.6667, 0.6667, 0.5071], ["C", 0.8333, 0.0, 0.5071], ["C", 0.6667, 0.1667, 0.5071], ["C", 0.8333, 0.5, 0.5071], ["C", 0.0, 0.8333, 0.5071], ["C", 0.0, 0.3333, 0.5071], ["Si", 0.1667, 0.6667, 0.463], ["Si", 0.3333, 0.0, 0.463], ["Si", 0.1667, 0.1667, 0.463], ["Si", 0.3333, 0.5, 0.463], ["Si", 0.5, 0.8333, 0.463], ["Si", 0.5, 0.3333, 0.463], ["Si", 0.6667, 0.6667, 0.463], ["Si", 0.8333, 0.0, 0.463], ["Si", 0.6667, 0.1667, 0.463], ["Si", 0.8333, 0.5, 0.463], ["Si", 0.0, 0.8333, 0.463], ["Si", 0.0, 0.3333, 0.463], ["C", 1.0, 0.5, 0.4485], ["C", 0.1667, 0.8333, 0.4485], ["C", 0.0, 0.0, 0.4485], ["C", 0.1667, 0.3333, 0.4485], ["C", 0.3333, 0.6667, 0.4485], ["C", 0.3333, 0.1667, 0.4485], ["C", 0.5, 0.5, 0.4485], ["C", 0.6667, 0.8333, 0.4485], ["C", 0.5, 1.0, 0.4485], ["C", 0.6667, 0.3333, 0.4485], ["C", 0.8333, 0.6667, 0.4485], ["C", 0.8333, 0.1667, 0.4485], ["Si", 1.0, 0.5, 0.4043], ["Si", 0.1667, 0.8333, 0.4043], ["Si", 0.0, 0.0, 0.4043], ["Si", 0.1667, 0.3333, 0.4043], ["Si", 0.3333, 0.6667, 0.4043], ["Si", 0.3333, 0.1667, 0.4043], ["Si", 0.5, 0.5, 0.4043], ["Si", 0.6667, 0.8333, 0.4043], ["Si", 0.5, 1.0, 0.4043], ["Si", 0.6667, 0.3333, 0.4043], ["Si", 0.8333, 0.6667, 0.4043], ["Si", 0.8333, 0.1667, 0.4043], ["C", 0.1667, 0.6667, 0.3896], ["C", 0.3333, 0.0, 0.3896], ["C", 0.1667, 0.1667, 0.3896], ["C", 0.3333, 0.5, 0.3896], ["C", 0.5, 0.8333, 0.3896], ["C", 0.5, 0.3333, 0.3896], ["C", 0.6667, 0.6667, 0.3896], ["C", 0.8333, 0.0, 0.3896], ["C", 0.6667, 0.1667, 0.3896], ["C", 0.8333, 0.5, 0.3896], ["C", 0.0, 0.8333, 0.3896], ["C", 0.0, 0.3333, 0.3896], ["H", 0.1667, 0.6667, 0.3646], ["H", 0.3333, 0.0, 0.3646], ["H", 0.1667, 0.1667, 0.3646], ["H", 0.3333, 0.5, 0.3646], ["H", 0.5, 0.8333, 0.3646], ["H", 0.5, 0.3333, 0.3646], ["H", 0.6667, 0.6667, 0.3646], ["H", 0.8333, 0.0, 0.3646], ["H", 0.6667, 0.1667, 0.3646], ["H", 0.8333, 0.5, 0.3646], ["H", 0.0, 0.8333, 0.3646], ["H", 0.0, 0.3333, 0.3646], ["Si", 0.0041, 0.4999, 0.001], ["Si", 0.1658, 0.8302, 0.9998], ["Si", 0.0096, 0.0029, 0.9993], ["Si", 0.1654, 0.3295, 0.0008], ["Si", 0.3342, 0.6678, 0.9999], ["Si", 0.3409, 0.1723, 0.0021], ["Si", 0.501, 0.5037, 0.0004], ["Si", 0.6757, 0.8379, 0.9987], ["Si", 0.498, 0.0043, 0.9996], ["Si", 0.673, 0.3375, 0.0007], ["Si", 0.8349, 0.6643, 0.9988], ["Si", 0.8289, 0.1609, 0.9995], ["C", 0.1694, 0.6672, 0.0152], ["C", 0.3318, 0.9995, 0.0151], ["C", 0.1718, 0.1682, 0.0155], ["C", 0.3328, 0.4998, 0.0149], ["C", 0.505, 0.8373, 0.0123], ["C", 0.5064, 0.3397, 0.0153], ["C", 0.6699, 0.6693, 0.0137], ["C", 0.8393, 0.0009, 0.0142], ["C", 0.6664, 0.1668, 0.0147], ["C", 0.8381, 0.5028, 0.0153], ["C", 0.9998, 0.8317, 0.0138], ["C", 0.9976, 0.3289, 0.0141], ["Si", 0.1671, 0.6668, 0.0589], ["Si", 0.3328, 0.9996, 0.0589], ["Si", 0.1673, 0.1668, 0.0591], ["Si", 0.333, 0.4998, 0.0588], ["Si", 0.5012, 0.8343, 0.0579], ["Si", 0.5012, 0.3348, 0.0591], ["Si", 0.6676, 0.6675, 0.0584], ["Si", 0.8343, 0.0, 0.0585], ["Si", 0.6666, 0.1666, 0.0587], ["Si", 0.8342, 0.5009, 0.0589], ["Si", 0.9996, 0.8328, 0.0583], ["Si", 0.9991, 0.3322, 0.0585], ["C", 0.1667, 0.5, 0.0733], ["C", 0.3333, 0.8333, 0.0733], ["C", 0.1667, 1.0, 0.0733], ["C", 0.3333, 0.3333, 0.0733], ["C", 0.5, 0.6667, 0.0733], ["C", 0.5, 0.1667, 0.0733], ["C", 0.6667, 0.5, 0.0733], ["C", 0.8333, 0.8333, 0.0733], ["C", 0.6667, 1.0, 0.0733], ["C", 0.8333, 0.3333, 0.0733], ["C", 0.0, 0.6667, 0.0733], ["C", 0.0, 0.1667, 0.0733], ["Si", 0.1667, 0.5, 0.1175], ["Si", 0.3333, 0.8333, 0.1175], ["Si", 0.1667, 1.0, 0.1175], ["Si", 0.3333, 0.3333, 0.1175], ["Si", 0.5, 0.6667, 0.1175], ["Si", 0.5, 0.1667, 0.1175], ["Si", 0.6667, 0.5, 0.1175], ["Si", 0.8333, 0.8333, 0.1175], ["Si", 0.6667, 1.0, 0.1175], ["Si", 0.8333, 0.3333, 0.1175], ["Si", 0.0, 0.6667, 0.1175], ["Si", 0.0, 0.1667, 0.1175], ["C", 0.1667, 0.6667, 0.1322], ["C", 0.3333, 0.0, 0.1322], ["C", 0.1667, 0.1667, 0.1322], ["C", 0.3333, 0.5, 0.1322], ["C", 0.5, 0.8333, 0.1322], ["C", 0.5, 0.3333, 0.1322], ["C", 0.6667, 0.6667, 0.1322], ["C", 0.8333, 0.0, 0.1322], ["C", 0.6667, 0.1667, 0.1322], ["C", 0.8333, 0.5, 0.1322], ["C", 0.0, 0.8333, 0.1322], ["C", 0.0, 0.3333, 0.1322], ["Si", 0.1667, 0.6667, 0.1762], ["Si", 0.3333, 0.0, 0.1762], ["Si", 0.1667, 0.1667, 0.1762], ["Si", 0.3333, 0.5, 0.1762], ["Si", 0.5, 0.8333, 0.1762], ["Si", 0.5, 0.3333, 0.1762], ["Si", 0.6667, 0.6667, 0.1762], ["Si", 0.8333, 0.0, 0.1762], ["Si", 0.6667, 0.1667, 0.1762], ["Si", 0.8333, 0.5, 0.1762], ["Si", 0.0, 0.8333, 0.1762], ["Si", 0.0, 0.3333, 0.1762], ["C", 1.0, 0.5, 0.1908], ["C", 0.1667, 0.8333, 0.1908], ["C", 0.0, 0.0, 0.1908], ["C", 0.1667, 0.3333, 0.1908], ["C", 0.3333, 0.6667, 0.1908], ["C", 0.3333, 0.1667, 0.1908], ["C", 0.5, 0.5, 0.1908], ["C", 0.6667, 0.8333, 0.1908], ["C", 0.5, 1.0, 0.1908], ["C", 0.6667, 0.3333, 0.1908], ["C", 0.8333, 0.6667, 0.1908], ["C", 0.8333, 0.1667, 0.1908], ["Si", 1.0, 0.5, 0.2349], ["Si", 0.1667, 0.8333, 0.2349], ["Si", 0.0, 0.0, 0.2349], ["Si", 0.1667, 0.3333, 0.2349], ["Si", 0.3333, 0.6667, 0.2349], ["Si", 0.3333, 0.1667, 0.2349], ["Si", 0.5, 0.5, 0.2349], ["Si", 0.6667, 0.8333, 0.2349], ["Si", 0.5, 1.0, 0.2349], ["Si", 0.6667, 0.3333, 0.2349], ["Si", 0.8333, 0.6667, 0.2349], ["Si", 0.8333, 0.1667, 0.2349], ["C", 0.1667, 0.6667, 0.2496], ["C", 0.3333, 0.0, 0.2496], ["C", 0.1667, 0.1667, 0.2496], ["C", 0.3333, 0.5, 0.2496], ["C", 0.5, 0.8333, 0.2496], ["C", 0.5, 0.3333, 0.2496], ["C", 0.6667, 0.6667, 0.2496], ["C", 0.8333, 0.0, 0.2496], ["C", 0.6667, 0.1667, 0.2496], ["C", 0.8333, 0.5, 0.2496], ["C", 0.0, 0.8333, 0.2496], ["C", 0.0, 0.3333, 0.2496], ["H", 0.1667, 0.6667, 0.2746], ["H", 0.3333, 0.0, 0.2746], ["H", 0.1667, 0.1667, 0.2746], ["H", 0.3333, 0.5, 0.2746], ["H", 0.5, 0.8333, 0.2746], ["H", 0.5, 0.3333, 0.2746], ["H", 0.6667, 0.6667, 0.2746], ["H", 0.8333, 0.0, 0.2746], ["H", 0.6667, 0.1667, 0.2746], ["H", 0.8333, 0.5, 0.2746], ["H", 0.0, 0.8333, 0.2746], ["H", 0.0, 0.3333, 0.2746], ["Hf", 0.9718, 0.6681, 0.797], ["O", 0.8139, 0.6759, 0.6755], ["O", 0.7074, 0.4999, 0.9053], ["Si", 0.3403, 0.5563, 0.8117], ["O", 0.2913, 0.0392, 0.9193], ["O", 0.734, 0.1759, 0.7879], ["Si", 0.1001, 0.4741, 0.7591], ["Hf", 0.581, 0.8781, 0.7079], ["O", 0.8112, 0.4884, 0.813], ["Hf", 0.5294, 0.3275, 0.7141], ["O", 0.1285, 0.201, 0.8764], ["O", 0.0213, 0.413, 0.8488], ["O", 0.4988, 0.5216, 0.9619], ["O", 0.4718, 0.6023, 0.9018], ["O", 0.5237, 0.9516, 0.759], ["O", 0.3699, 0.3872, 0.7379], ["O", 0.2608, 0.8705, 0.728], ["O", 0.4877, 0.6645, 0.7947], ["O", 0.0399, 0.0479, 0.7357], ["O", 0.6811, 0.544, 0.7269], ["Hf", 0.1397, 0.6091, 0.8652], ["O", 0.6163, 0.2748, 0.7475], ["O", 0.6462, 0.3284, 0.6784], ["O", 0.3276, 0.658, 0.9621], ["O", 0.0524, 0.9263, 0.8979], ["Hf", 0.6341, 0.3153, 0.8771], ["Si", 0.8072, 0.7012, 0.7121], ["Hf", 0.9769, 0.2785, 0.8827], ["O", 0.0119, 0.5645, 0.7601], ["Hf", 0.1537, 0.8219, 0.9167], ["O", 0.8266, 0.7287, 0.782], ["Si", 0.4389, 0.1199, 0.9404], ["O", 0.4831, 0.0204, 0.9615], ["O", 0.9761, 0.7566, 0.7225], ["Hf", 0.6482, 0.3151, 0.7946], ["O", 0.9583, 0.9018, 0.8294], ["Hf", 0.3278, 0.3908, 0.8706], ["O", 0.107, 0.7105, 0.8318], ["Hf", 0.1448, 0.1204, 0.9229], ["O", 0.5498, 0.1933, 0.9125], ["O", 0.6599, 0.2189, 0.84], ["Hf", 0.3413, 0.9822, 0.7678], ["O", 0.339, 0.6723, 0.6774], ["Hf", 0.8519, 0.4702, 0.9334], ["O", 0.5099, 0.9794, 0.6792], ["Hf", 0.8957, 0.9415, 0.8691], ["Hf", 0.6231, 0.6444, 0.7647], ["O", 0.8225, 0.6459, 0.9599], ["O", 0.6275, 0.9519, 0.9121], ["O", 0.8006, 0.1292, 0.9616], ["O", 0.3299, 0.1595, 0.6807], ["Hf", 0.9785, 0.17, 0.7103], ["Hf", 0.6855, 0.0379, 0.8295], ["O", 0.3265, 0.1303, 0.7412], ["Hf", 0.3341, 0.2782, 0.7809], ["O", 0.325, 0.3993, 0.8198], ["O", 0.1587, 0.8173, 0.9621], ["Hf", 0.1643, 0.9935, 0.7089], ["Si", 0.7619, 0.0003, 0.9358], ["O", 0.2969, 0.7762, 0.8946], ["O", 0.0073, 0.5241, 0.6778], ["O", 0.2032, 0.5636, 0.7295], ["O", 0.6673, 0.8328, 0.674], ["O", 0.7586, 0.8056, 0.729], ["O", 0.1657, 0.3217, 0.9625], ["O", 0.004, 0.4963, 0.9632], ["O", 0.4907, 0.6839, 0.7304], ["O", 0.1321, 0.158, 0.7925], ["O", 0.4216, 0.1584, 0.7977], ["O", 0.1306, 0.8885, 0.7808], ["O", 0.1595, 0.3331, 0.681], ["O", 0.3661, 0.189, 0.9642], ["O", 0.9143, 0.0808, 0.9143], ["O", 0.3332, 0.6072, 0.8481], ["O", 0.8689, 0.1149, 0.853], ["O", 0.8525, 0.168, 0.6763], ["O", 0.0107, 0.6211, 0.9009], ["Hf", 0.3068, 0.4934, 0.9366], ["O", 0.7024, 0.8489, 0.9592], ["O", 0.3242, 0.3231, 0.9156], ["Hf", 0.344, 0.5133, 0.7058], ["O", 0.7719, 0.7963, 0.9015], ["O", 0.155, 0.8342, 0.6758], ["O", 0.6862, 0.3435, 0.9631], ["Hf", 0.5043, 0.8083, 0.8792], ["Hf", 0.1071, 0.674, 0.7103], ["O", 0.1714, 0.4557, 0.9], ["O", 0.0355, 0.0166, 0.962], ["O", 0.6802, 0.8574, 0.8521], ["Hf", 0.6641, 0.6369, 0.9275], ["O", 0.4882, 0.9272, 0.8457], ["O", 0.8301, 0.3252, 0.9013], ["O", 0.7609, 0.0584, 0.7294], ["O", 0.0192, 0.3101, 0.7464], ["O", 0.1975, 0.5153, 0.7904], ["Hf", 0.9731, 0.9622, 0.7851], ["O", 0.017, 0.0181, 0.6781], ["Si", 0.7002, 0.045, 0.7644], ["O", 0.4824, 0.483, 0.6778], ["O", 0.7638, 0.9643, 0.7871], ["O", 0.4828, 0.3512, 0.8617], ["O", 0.5562, 0.4455, 0.7848]]}, "structure_after_r2scan": {"lattice_angstrom": [[9.228, 5.328, 0.0], [-9.228, 5.328, 0.0], [0.0, 0.0, 42.871]], "sites_fractional": [["Si", 0.9987, 0.502, 0.6395], ["Si", 0.1637, 0.8323, 0.6374], ["Si", 0.0002, 0.0015, 0.6389], ["Si", 0.1623, 0.3318, 0.6409], ["Si", 0.3347, 0.6705, 0.6392], ["Si", 0.332, 0.165, 0.6406], ["Si", 0.4977, 0.4961, 0.639], ["Si", 0.6655, 0.8342, 0.6381], ["Si", 0.4994, 0.9986, 0.6399], ["Si", 0.6636, 0.3317, 0.6401], ["Si", 0.8285, 0.6677, 0.6385], ["Si", 0.8334, 0.167, 0.6386], ["C", 0.1668, 0.667, 0.6244], ["C", 0.3328, 0.0002, 0.6251], ["C", 0.1673, 0.1686, 0.6254], ["C", 0.3305, 0.4995, 0.626], ["C", 0.499, 0.8339, 0.6239], ["C", 0.4974, 0.3306, 0.6248], ["C", 0.6621, 0.665, 0.6243], ["C", 0.8336, 0.9999, 0.6242], ["C", 0.6656, 0.1664, 0.6253], ["C", 0.8308, 0.5002, 0.6255], ["C", 0.9972, 0.8335, 0.6242], ["C", 0.9998, 0.3355, 0.6249], ["Si", 0.167, 0.6666, 0.5804], ["Si", 0.3337, 0.0005, 0.5808], ["Si", 0.1671, 0.1674, 0.5809], ["Si", 0.3324, 0.4996, 0.5811], ["Si", 0.4996, 0.8334, 0.5803], ["Si", 0.4992, 0.3323, 0.5807], ["Si", 0.6655, 0.6661, 0.5804], ["Si", 0.8335, 0.9998, 0.5804], ["Si", 0.6663, 0.1665, 0.5809], ["Si", 0.8326, 0.4997, 0.5809], ["Si", 0.9992, 0.8334, 0.5803], ["Si", 0.0004, 0.3339, 0.5808], ["C", 0.1667, 0.5, 0.5659], ["C", 0.3333, 0.8333, 0.5659], ["C", 0.1667, 1.0, 0.5659], ["C", 0.3333, 0.3333, 0.5659], ["C", 0.5, 0.6667, 0.5659], ["C", 0.5, 0.1667, 0.5659], ["C", 0.6667, 0.5, 0.5659], ["C", 0.8333, 0.8333, 0.5659], ["C", 0.6667, 1.0, 0.5659], ["C", 0.8333, 0.3333, 0.5659], ["C", 0.0, 0.6667, 0.5659], ["C", 0.0, 0.1667, 0.5659], ["Si", 0.1667, 0.5, 0.5218], ["Si", 0.3333, 0.8333, 0.5218], ["Si", 0.1667, 1.0, 0.5218], ["Si", 0.3333, 0.3333, 0.5218], ["Si", 0.5, 0.6667, 0.5218], ["Si", 0.5, 0.1667, 0.5218], ["Si", 0.6667, 0.5, 0.5218], ["Si", 0.8333, 0.8333, 0.5218], ["Si", 0.6667, 1.0, 0.5218], ["Si", 0.8333, 0.3333, 0.5218], ["Si", 0.0, 0.6667, 0.5218], ["Si", 0.0, 0.1667, 0.5218], ["C", 0.1667, 0.6667, 0.5071], ["C", 0.3333, 0.0, 0.5071], ["C", 0.1667, 0.1667, 0.5071], ["C", 0.3333, 0.5, 0.5071], ["C", 0.5, 0.8333, 0.5071], ["C", 0.5, 0.3333, 0.5071], ["C", 0.6667, 0.6667, 0.5071], ["C", 0.8333, 0.0, 0.5071], ["C", 0.6667, 0.1667, 0.5071], ["C", 0.8333, 0.5, 0.5071], ["C", 0.0, 0.8333, 0.5071], ["C", 0.0, 0.3333, 0.5071], ["Si", 0.1667, 0.6667, 0.463], ["Si", 0.3333, 0.0, 0.463], ["Si", 0.1667, 0.1667, 0.463], ["Si", 0.3333, 0.5, 0.463], ["Si", 0.5, 0.8333, 0.463], ["Si", 0.5, 0.3333, 0.463], ["Si", 0.6667, 0.6667, 0.463], ["Si", 0.8333, 0.0, 0.463], ["Si", 0.6667, 0.1667, 0.463], ["Si", 0.8333, 0.5, 0.463], ["Si", 0.0, 0.8333, 0.463], ["Si", 0.0, 0.3333, 0.463], ["C", 1.0, 0.5, 0.4485], ["C", 0.1667, 0.8333, 0.4485], ["C", 0.0, 0.0, 0.4485], ["C", 0.1667, 0.3333, 0.4485], ["C", 0.3333, 0.6667, 0.4485], ["C", 0.3333, 0.1667, 0.4485], ["C", 0.5, 0.5, 0.4485], ["C", 0.6667, 0.8333, 0.4485], ["C", 0.5, 1.0, 0.4485], ["C", 0.6667, 0.3333, 0.4485], ["C", 0.8333, 0.6667, 0.4485], ["C", 0.8333, 0.1667, 0.4485], ["Si", 1.0, 0.5, 0.4043], ["Si", 0.1667, 0.8333, 0.4043], ["Si", 0.0, 0.0, 0.4043], ["Si", 0.1667, 0.3333, 0.4043], ["Si", 0.3333, 0.6667, 0.4043], ["Si", 0.3333, 0.1667, 0.4043], ["Si", 0.5, 0.5, 0.4043], ["Si", 0.6667, 0.8333, 0.4043], ["Si", 0.5, 1.0, 0.4043], ["Si", 0.6667, 0.3333, 0.4043], ["Si", 0.8333, 0.6667, 0.4043], ["Si", 0.8333, 0.1667, 0.4043], ["C", 0.1667, 0.6667, 0.3896], ["C", 0.3333, 0.0, 0.3896], ["C", 0.1667, 0.1667, 0.3896], ["C", 0.3333, 0.5, 0.3896], ["C", 0.5, 0.8333, 0.3896], ["C", 0.5, 0.3333, 0.3896], ["C", 0.6667, 0.6667, 0.3896], ["C", 0.8333, 0.0, 0.3896], ["C", 0.6667, 0.1667, 0.3896], ["C", 0.8333, 0.5, 0.3896], ["C", 0.0, 0.8333, 0.3896], ["C", 0.0, 0.3333, 0.3896], ["H", 0.1667, 0.6667, 0.3646], ["H", 0.3333, 0.0, 0.3646], ["H", 0.1667, 0.1667, 0.3646], ["H", 0.3333, 0.5, 0.3646], ["H", 0.5, 0.8333, 0.3646], ["H", 0.5, 0.3333, 0.3646], ["H", 0.6667, 0.6667, 0.3646], ["H", 0.8333, 0.0, 0.3646], ["H", 0.6667, 0.1667, 0.3646], ["H", 0.8333, 0.5, 0.3646], ["H", 0.0, 0.8333, 0.3646], ["H", 0.0, 0.3333, 0.3646], ["Si", 0.0026, 0.4983, 0.0007], ["Si", 0.1644, 0.8289, 0.9997], ["Si", 0.0079, 0.0013, 0.9995], ["Si", 0.1642, 0.3281, 0.0006], ["Si", 0.3328, 0.6663, 0.9997], ["Si", 0.3388, 0.1704, 0.0021], ["Si", 0.4995, 0.5021, 0.0002], ["Si", 0.6742, 0.8365, 0.9988], ["Si", 0.4968, 0.0029, 0.9997], ["Si", 0.6711, 0.3352, 0.0006], ["Si", 0.8333, 0.6628, 0.9987], ["Si", 0.8273, 0.1593, 0.9996], ["C", 0.1682, 0.6659, 0.015], ["C", 0.3305, 0.9982, 0.015], ["C", 0.1704, 0.167, 0.0154], ["C", 0.3317, 0.4986, 0.0147], ["C", 0.5036, 0.8359, 0.0122], ["C", 0.5047, 0.3379, 0.015], ["C", 0.6685, 0.6679, 0.0135], ["C", 0.838, 0.9998, 0.0143], ["C", 0.6653, 0.1654, 0.0148], ["C", 0.8366, 0.501, 0.0151], ["C", 0.9986, 0.8304, 0.0137], ["C", 0.9967, 0.3278, 0.0139], ["Si", 0.1668, 0.6665, 0.0587], ["Si", 0.3324, 0.9992, 0.0588], ["Si", 0.1672, 0.1666, 0.059], ["Si", 0.3327, 0.4994, 0.0586], ["Si", 0.5009, 0.8341, 0.0579], ["Si", 0.501, 0.3346, 0.0589], ["Si", 0.6673, 0.6671, 0.0582], ["Si", 0.8342, 0.9998, 0.0584], ["Si", 0.6664, 0.1664, 0.0587], ["Si", 0.834, 0.5006, 0.0588], ["Si", 0.9993, 0.8323, 0.0582], ["Si", 0.9989, 0.3319, 0.0584], ["C", 0.1667, 0.5, 0.0733], ["C", 0.3333, 0.8333, 0.0733], ["C", 0.1667, 1.0, 0.0733], ["C", 0.3333, 0.3333, 0.0733], ["C", 0.5, 0.6667, 0.0733], ["C", 0.5, 0.1667, 0.0733], ["C", 0.6667, 0.5, 0.0733], ["C", 0.8333, 0.8333, 0.0733], ["C", 0.6667, 1.0, 0.0733], ["C", 0.8333, 0.3333, 0.0733], ["C", 0.0, 0.6667, 0.0733], ["C", 0.0, 0.1667, 0.0733], ["Si", 0.1667, 0.5, 0.1175], ["Si", 0.3333, 0.8333, 0.1175], ["Si", 0.1667, 1.0, 0.1175], ["Si", 0.3333, 0.3333, 0.1175], ["Si", 0.5, 0.6667, 0.1175], ["Si", 0.5, 0.1667, 0.1175], ["Si", 0.6667, 0.5, 0.1175], ["Si", 0.8333, 0.8333, 0.1175], ["Si", 0.6667, 1.0, 0.1175], ["Si", 0.8333, 0.3333, 0.1175], ["Si", 0.0, 0.6667, 0.1175], ["Si", 0.0, 0.1667, 0.1175], ["C", 0.1667, 0.6667, 0.1322], ["C", 0.3333, 0.0, 0.1322], ["C", 0.1667, 0.1667, 0.1322], ["C", 0.3333, 0.5, 0.1322], ["C", 0.5, 0.8333, 0.1322], ["C", 0.5, 0.3333, 0.1322], ["C", 0.6667, 0.6667, 0.1322], ["C", 0.8333, 0.0, 0.1322], ["C", 0.6667, 0.1667, 0.1322], ["C", 0.8333, 0.5, 0.1322], ["C", 0.0, 0.8333, 0.1322], ["C", 0.0, 0.3333, 0.1322], ["Si", 0.1667, 0.6667, 0.1762], ["Si", 0.3333, 0.0, 0.1762], ["Si", 0.1667, 0.1667, 0.1762], ["Si", 0.3333, 0.5, 0.1762], ["Si", 0.5, 0.8333, 0.1762], ["Si", 0.5, 0.3333, 0.1762], ["Si", 0.6667, 0.6667, 0.1762], ["Si", 0.8333, 0.0, 0.1762], ["Si", 0.6667, 0.1667, 0.1762], ["Si", 0.8333, 0.5, 0.1762], ["Si", 0.0, 0.8333, 0.1762], ["Si", 0.0, 0.3333, 0.1762], ["C", 1.0, 0.5, 0.1908], ["C", 0.1667, 0.8333, 0.1908], ["C", 0.0, 0.0, 0.1908], ["C", 0.1667, 0.3333, 0.1908], ["C", 0.3333, 0.6667, 0.1908], ["C", 0.3333, 0.1667, 0.1908], ["C", 0.5, 0.5, 0.1908], ["C", 0.6667, 0.8333, 0.1908], ["C", 0.5, 1.0, 0.1908], ["C", 0.6667, 0.3333, 0.1908], ["C", 0.8333, 0.6667, 0.1908], ["C", 0.8333, 0.1667, 0.1908], ["Si", 1.0, 0.5, 0.2349], ["Si", 0.1667, 0.8333, 0.2349], ["Si", 0.0, 0.0, 0.2349], ["Si", 0.1667, 0.3333, 0.2349], ["Si", 0.3333, 0.6667, 0.2349], ["Si", 0.3333, 0.1667, 0.2349], ["Si", 0.5, 0.5, 0.2349], ["Si", 0.6667, 0.8333, 0.2349], ["Si", 0.5, 1.0, 0.2349], ["Si", 0.6667, 0.3333, 0.2349], ["Si", 0.8333, 0.6667, 0.2349], ["Si", 0.8333, 0.1667, 0.2349], ["C", 0.1667, 0.6667, 0.2496], ["C", 0.3333, 0.0, 0.2496], ["C", 0.1667, 0.1667, 0.2496], ["C", 0.3333, 0.5, 0.2496], ["C", 0.5, 0.8333, 0.2496], ["C", 0.5, 0.3333, 0.2496], ["C", 0.6667, 0.6667, 0.2496], ["C", 0.8333, 0.0, 0.2496], ["C", 0.6667, 0.1667, 0.2496], ["C", 0.8333, 0.5, 0.2496], ["C", 0.0, 0.8333, 0.2496], ["C", 0.0, 0.3333, 0.2496], ["H", 0.1667, 0.6667, 0.2746], ["H", 0.3333, 0.0, 0.2746], ["H", 0.1667, 0.1667, 0.2746], ["H", 0.3333, 0.5, 0.2746], ["H", 0.5, 0.8333, 0.2746], ["H", 0.5, 0.3333, 0.2746], ["H", 0.6667, 0.6667, 0.2746], ["H", 0.8333, 0.0, 0.2746], ["H", 0.6667, 0.1667, 0.2746], ["H", 0.8333, 0.5, 0.2746], ["H", 0.0, 0.8333, 0.2746], ["H", 0.0, 0.3333, 0.2746], ["Hf", 0.9709, 0.6539, 0.7951], ["O", 0.8138, 0.6758, 0.676], ["O", 0.7036, 0.4956, 0.9049], ["Si", 0.3323, 0.5433, 0.8112], ["O", 0.2892, 0.0345, 0.9194], ["O", 0.7196, 0.1548, 0.7866], ["Si", 0.0954, 0.4604, 0.758], ["Hf", 0.5452, 0.8672, 0.7068], ["O", 0.8156, 0.4689, 0.8093], ["Hf", 0.5277, 0.318, 0.7132], ["O", 0.1229, 0.195, 0.8764], ["O", 0.0144, 0.4081, 0.8492], ["O", 0.496, 0.519, 0.9616], ["O", 0.4688, 0.5985, 0.9013], ["O", 0.5143, 0.9332, 0.7573], ["O", 0.3686, 0.3768, 0.7372], ["O", 0.2685, 0.8615, 0.7269], ["O", 0.4786, 0.6495, 0.7935], ["O", 0.0374, 0.0385, 0.7345], ["O", 0.681, 0.5328, 0.7269], ["Hf", 0.1369, 0.6046, 0.865], ["O", 0.6103, 0.2603, 0.7464], ["O", 0.6477, 0.3255, 0.6779], ["O", 0.3264, 0.6555, 0.9618], ["O", 0.0506, 0.9234, 0.8979], ["Hf", 0.6315, 0.3102, 0.8769], ["Si", 0.8106, 0.6906, 0.7132], ["Hf", 0.9728, 0.2751, 0.8831], ["O", 0.012, 0.5552, 0.7574], ["Hf", 0.152, 0.8183, 0.9165], ["O", 0.8222, 0.7129, 0.7855], ["Si", 0.4364, 0.1172, 0.9406], ["O", 0.4816, 0.0188, 0.9616], ["O", 0.9802, 0.7448, 0.7224], ["Hf", 0.642, 0.3004, 0.7936], ["O", 0.9589, 0.9091, 0.8288], ["Hf", 0.3233, 0.3839, 0.8704], ["O", 0.1028, 0.7012, 0.8307], ["Hf", 0.1429, 0.1166, 0.9234], ["O", 0.545, 0.1903, 0.9123], ["O", 0.6534, 0.2107, 0.8394], ["Hf", 0.335, 0.9701, 0.7676], ["O", 0.3434, 0.6778, 0.6786], ["Hf", 0.8478, 0.4668, 0.9335], ["O", 0.4997, 0.985, 0.6779], ["Hf", 0.8959, 0.9414, 0.8689], ["Hf", 0.6235, 0.6354, 0.7651], ["O", 0.8194, 0.6422, 0.9596], ["O", 0.6256, 0.948, 0.9119], ["O", 0.797, 0.1267, 0.9617], ["O", 0.328, 0.1553, 0.68], ["Hf", 0.9676, 0.1557, 0.7094], ["Hf", 0.6819, 0.0301, 0.829], ["O", 0.3208, 0.1172, 0.7409], ["Hf", 0.3297, 0.2668, 0.7805], ["O", 0.3171, 0.3866, 0.8193], ["O", 0.1561, 0.8144, 0.9619], ["Hf", 0.1629, 0.9865, 0.708], ["Si", 0.7588, 0.9977, 0.9361], ["O", 0.2949, 0.7726, 0.894], ["O", 0.0085, 0.5193, 0.6774], ["O", 0.2033, 0.5489, 0.729], ["O", 0.6611, 0.8384, 0.676], ["O", 0.7722, 0.7945, 0.733], ["O", 0.1644, 0.3193, 0.9622], ["O", 0.001, 0.4933, 0.9628], ["O", 0.4954, 0.6756, 0.7292], ["O", 0.1269, 0.1459, 0.7902], ["O", 0.4147, 0.1452, 0.7972], ["O", 0.1247, 0.8751, 0.7791], ["O", 0.1582, 0.3292, 0.6806], ["O", 0.3615, 0.1852, 0.9639], ["O", 0.9108, 0.0762, 0.9148], ["O", 0.3275, 0.5975, 0.8473], ["O", 0.8628, 0.1119, 0.8536], ["O", 0.8499, 0.1687, 0.676], ["O", 0.0081, 0.6177, 0.9006], ["Hf", 0.3047, 0.4909, 0.9364], ["O", 0.7012, 0.8469, 0.9592], ["O", 0.3213, 0.3189, 0.9152], ["Hf", 0.3463, 0.5034, 0.7057], ["O", 0.7704, 0.791, 0.9008], ["O", 0.1546, 0.8295, 0.6755], ["O", 0.6817, 0.3394, 0.9628], ["Hf", 0.5028, 0.8026, 0.8792], ["Hf", 0.1125, 0.6659, 0.7098], ["O", 0.1692, 0.4516, 0.8996], ["O", 0.0323, 0.0129, 0.9621], ["O", 0.6786, 0.8526, 0.852], ["Hf", 0.6626, 0.6338, 0.9272], ["O", 0.4843, 0.9176, 0.8449], ["O", 0.8247, 0.3203, 0.9015], ["O", 0.7486, 0.0382, 0.7279], ["O", 0.0103, 0.2963, 0.7456], ["O", 0.189, 0.5024, 0.7899], ["Hf", 0.9662, 0.9488, 0.7835], ["O", 0.0153, 0.0139, 0.6775], ["Si", 0.6908, 0.0246, 0.7632], ["O", 0.4844, 0.4784, 0.6774], ["O", 0.7556, 0.9476, 0.7864], ["O", 0.4796, 0.3457, 0.8614], ["O", 0.5536, 0.4334, 0.7846]]}, "definitions": "The barrier for holes is the channel's valence edge less the insulator's, and that for electrons is the insulator's conduction edge less the channel's. By our own rule, the glass's valence edge passes over one filled level for every 20 anions, which in oxides usually puts it 0.2 to 0.7 eV under the highest, and with nitrogen can put it further. Its conduction edge passes over up to as many empty levels that are spread over fewer than ten atoms.", "run_times": ["r²SCAN and HSE06 on the channel's crystal (8 atoms): 8 s on 16 vCPUs (Intel Xeon).", "melt, quench and vibrations of the glass with PET-MAD, 6 runs (105 atoms): 2,193 to 2,435 s each on 4 vCPUs (AMD EPYC).", "r²SCAN relaxation of the glass in the DFT code, 6 runs (105 atoms): 224 to 977 s each on 16 vCPUs (AMD EPYC, Intel Xeon).", "levels of the glass in the DFT code, once with HSE06 and twice with dielectric-dependent PBE0, 6 runs (105 atoms): 405 to 776 s each on 16 vCPUs (AMD EPYC, Intel Xeon).", "melt and quench of the insulator on the channel with PET-MAD, 10 runs (270 atoms): 1,029 to 2,276 s each on 16 vCPUs (AMD EPYC).", "r²SCAN relaxation of the stack in the DFT code, 10 runs (366 atoms): 193 to 1,001 s each on 16 vCPUs (AMD EPYC, Intel Xeon)."]}